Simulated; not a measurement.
{"material": "Im-3m Na(110) on Pnma Ni₂Si(001)", "family": "joints between two conductors", "design": {"substrate": "Ni2Si", "film": "Na", "fit": 1}, "method": "One abrupt interface between two stoichiometric slabs in vacuum, at 0 K, with the film strained to the substrate. Indices are on the axes of each space group's standard setting. Each crystal was relaxed beforehand in r²SCAN+rVV10 in VASP. The learned potential PET-MAD ranked its faces and endings, and with D3 chose the arrangement, and but for magnetic metals and some other magnets set the film's thinning and inner displacements and each slab's far face, which DFT holds as they are. r²SCAN+rVV10 in our DFT code (PAW, 480 eV, dipole correction) relaxed up to 6 Å on each side of the interface, and the same atoms of each slab alone, for up to three pairs of endings. The values are those of the pair with the highest work of separation less the cost of its two cuts, which is the potential's less what the bare slabs gain in DFT.", "check_against_measurements": {"summary": "The works were compared with published values for 30 pairs. The 6 pairs of solid elements, whose values rest on estimated surface energies, were 0.27 J/m² off (root mean square), but the 24 of a metal on a carbide, nitride or boride, mostly measured as liquid drops and then raised by 28% (the median by which the solid metals' calculated surface energies exceed their liquids' measured surface tensions), were 1.3 J/m² too high on average, and their differences hardly beat predicting none (1.15 against 1.26 J/m²). The work functions of 41 faces, nearly all of elements, were 0.31 eV off, and 0.11 eV too low on average. Works between other compounds, and the distance, are unchecked. About a fifth of the library was added after this comparison: most of its magnets, ordered alloys and semimetals, every crystal of over 24 atoms, and those with Pr, Nd or a noble gas.", "properties": {"work of separation": {"bar": "missed, with an error in a change of 1.18 J/m², against a bar of 0.45 and 1.44 for predicting no change", "least_change_taken_as_resolved": "1.45 J/m²"}, "contact potential": {"bar": "missed, with an error in a change of 0.41 eV, against a bar of 0.30 and 0.82 for predicting no change", "least_change_taken_as_resolved": "0.45 eV"}}}, "warnings": ["Nothing tests how far the two crystals would react in time, or whether this interface could be grown. Other faces, endings or oxygen contents can give very different values."], "caution": "Some of these results are doubtful; see the notes after them.", "substrate": {"formula": "Ni2Si", "space_group": "Pnma", "lattice_lengths_A": [4.913, 3.698, 6.996], "face": "(001)", "cells_in_the_ending": 1, "outer_planes_before_relaxing": "Ni, Si at 0.6 Å, Ni at 1.0 Å, Ni at 1.9 Å", "on_the_relaxed_bare_face": "each element's outermost atom lies at a depth of 0.0 Å for Ni and 0.4 Å for Si", "bare_work_function_eV": 4.75}, "film": {"formula": "Na", "space_group": "Im-3m", "lattice_lengths_A": [4.183, 4.183, 4.183], "face": "(110)", "cells_in_the_ending": 1, "outer_planes_before_relaxing": "Na, Na at 3.0 Å", "note": "The lattice lengths are the unstrained crystal's, and the bare levels the strained film's.", "bare_work_function_eV": 2.96}, "fit": "3 cells of Na(110) on 2 of Ni₂Si(001), with [1-1-1] along [010], in 36.3 Å² and 60 atoms; the film is strained by +2.1% and −4.1% in the plane and +1.2% along its normal", "values": {"work_of_separation_J_per_m2": 1.63, "shortest_distance_across_A": 2.72, "contact_potential_eV": -1.79}, "standard_errors": {}, "definitions": {"work_of_separation_J_per_m2": "The energy to part the interface into two relaxed slabs, with the film still strained.", "shortest_distance_across_A": "The shortest distance between an atom of the substrate and one of the film.", "contact_potential_eV": "The film's work function less the substrate's, on the bare faces that join."}, "search": ["the learned potential PET-MAD, with D3's dispersion, relaxed 30 placings of 3 pairs of endings, and has a work of separation of 1.76 J/m² for this one", "Ni₂Si ends, before relaxing and in one cell of its face, in Ni, Si at 0.6 Å, Ni at 1.0 Å, Ni at 1.9 Å"], "other_endings": ["in the same DFT with Ni₂Si ending in Si, Ni at 0.4 Å, Ni at 1.2 Å, Si at 1.6 Å, which ranks 0.11 J/m² behind: contact potential −2.03 eV and work of separation 1.56 J/m², with a bare work function of 4.99 eV for Ni₂Si and Na–Ni nearest across (its joined cell's furthest atom, of Na, moved 1.41 Å; less sure, for a rearranged joined cell)", "in the same DFT with Ni₂Si ending in Ni, Si at 0.4 Å, Ni at 1.0 Å, Ni at 1.6 Å, which ranks 0.15 J/m² behind: contact potential −1.61 eV and work of separation 1.47 J/m², with a bare work function of 4.57 eV for Ni₂Si and Na–Ni nearest across (its joined cell's furthest atom, of Na, moved 1.42 Å; less sure, for a rearranged joined cell)"], "bonding": "shortest distance across 2.72 Å (Na–Ni, the film's atom first); contacts within 1.17 times their covalent radii and 0.7 Å of both atoms' shortest: Na–Ni 38.5 per nm² at 2.72–3.25 Å, Na–Si 13.8 per nm² at 2.93–3.06 Å", "structure": {"cell_A": [[3.698, 0.0, 0.0], [0.0, 9.826, 0.0], [0.0, 0.0, 38.4]], "symbols": "Ni Si Ni Ni Si Ni Ni Si Ni Ni Si Ni Ni Si Ni Ni Si Ni Ni Si Ni Ni Si Ni Ni Si Ni Ni Si Ni Ni Si Ni Ni Si Ni Ni Si Ni Ni Si Ni Ni Si Ni Ni Si Ni Na Na Na Na Na Na Na Na Na Na Na Na", "substrate_atoms": 48, "positions_from_the_learned_potential_A": [[0.92, 4.71, 7.31], [2.77, 0.96, 7.79], [2.77, 3.28, 8.17], [0.92, 1.69, 8.96], [0.92, 3.92, 9.39], [2.77, 0.26, 10.08], [2.77, 2.71, 10.63], [0.92, 1.48, 11.27], [0.92, 4.1, 11.66], [2.77, 0.84, 12.5], [2.77, 3.48, 12.88], [0.92, 2.25, 13.52], [0.92, 4.7, 14.13], [2.77, 1.03, 14.78], [2.77, 3.31, 15.15], [0.92, 1.66, 15.98], [0.93, 3.95, 16.37], [2.77, 0.25, 17.02], [2.78, 2.71, 17.58], [0.93, 1.42, 18.24], [0.93, 4.18, 18.65], [2.78, 0.79, 19.52], [2.78, 3.42, 19.83], [0.93, 2.29, 20.32], [0.92, 9.62, 7.31], [2.77, 5.88, 7.79], [2.77, 8.19, 8.17], [0.92, 6.6, 8.96], [0.92, 8.83, 9.39], [2.77, 5.17, 10.08], [2.77, 7.62, 10.63], [0.92, 6.39, 11.27], [0.92, 9.02, 11.66], [2.77, 5.75, 12.5], [2.77, 8.4, 12.88], [0.92, 7.16, 13.52], [0.92, 9.62, 14.13], [2.77, 5.94, 14.78], [2.77, 8.22, 15.15], [0.92, 6.56, 16.0], [0.93, 8.85, 16.37], [2.78, 5.17, 17.04], [2.78, 7.63, 17.57], [0.93, 6.41, 18.28], [0.93, 9.03, 18.67], [2.78, 5.74, 19.53], [2.78, 8.29, 19.87], [0.93, 7.19, 20.43], [1.53, 3.94, 31.09], [0.29, 5.57, 28.1], [1.47, 4.15, 25.26], [0.92, 4.79, 21.71], [0.3, 0.66, 31.09], [2.76, 2.29, 28.1], [0.34, 0.41, 25.28], [2.78, 2.26, 22.66], [2.76, 7.21, 31.09], [1.53, 8.84, 28.1], [2.77, 7.21, 23.08], [0.95, 9.69, 21.69]], "relaxed_positions_A": [[0.92, 4.71, 7.31], [2.77, 0.96, 7.79], [2.77, 3.28, 8.17], [0.92, 1.69, 8.96], [0.92, 3.92, 9.39], [2.77, 0.26, 10.08], [2.77, 2.71, 10.63], [0.92, 1.48, 11.27], [0.92, 4.1, 11.66], [2.77, 0.84, 12.5], [2.77, 3.48, 12.88], [0.92, 2.25, 13.52], [0.92, 4.7, 14.13], [2.77, 1.03, 14.78], [2.77, 3.3, 15.15], [0.92, 1.63, 15.98], [0.92, 3.88, 16.4], [2.77, 0.22, 17.0], [2.77, 2.66, 17.62], [0.93, 1.36, 18.23], [0.92, 4.1, 18.68], [2.78, 0.75, 19.51], [2.77, 3.38, 19.88], [0.92, 2.21, 20.33], [0.92, 9.62, 7.31], [2.77, 5.88, 7.79], [2.77, 8.19, 8.17], [0.92, 6.6, 8.96], [0.92, 8.83, 9.39], [2.77, 5.17, 10.08], [2.77, 7.62, 10.63], [0.92, 6.39, 11.27], [0.92, 9.02, 11.66], [2.77, 5.75, 12.5], [2.77, 8.4, 12.88], [0.92, 7.16, 13.52], [0.92, 9.62, 14.13], [2.77, 5.94, 14.78], [2.77, 8.21, 15.15], [0.92, 6.53, 15.99], [0.93, 8.78, 16.41], [2.77, 5.13, 17.02], [2.77, 7.59, 17.62], [0.92, 6.32, 18.26], [0.93, 8.97, 18.71], [2.77, 5.69, 19.52], [2.78, 8.26, 19.92], [0.93, 7.11, 20.41], [1.54, 3.91, 31.1], [0.31, 5.55, 28.11], [1.48, 4.14, 25.29], [0.91, 4.75, 21.75], [0.31, 0.64, 31.1], [2.77, 2.27, 28.11], [0.35, 0.36, 25.31], [2.77, 2.21, 22.7], [2.77, 7.19, 31.1], [1.54, 8.82, 28.11], [2.77, 7.17, 23.08], [0.94, 9.63, 21.75]], "largest_force_eV_per_A": 0.016}, "notes_on_the_results": {"warnings": ["The joined cell has rearranged, moving an atom of Na in Na by 2.0 Å, and another search could end elsewhere."]}, "run_times": ["structure search with the learned potential PET-MAD and D3 (60 atoms): 115 s on 16 vCPUs (AMD EPYC).", "r²SCAN+rVV10 relaxation of a slab in our DFT code, 7 runs (12 to 60 atoms): 11 to 91 s each on 16 vCPUs (AMD EPYC).", "r²SCAN+rVV10 single point of a slab in our DFT code, 7 runs (12 to 60 atoms): 13 to 101 s each on 16 vCPUs (AMD EPYC, Intel Xeon)."]}